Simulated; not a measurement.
{"formula": "Sc6AsP3", "space_group": "P2_1/m", "property": "Bader charges", "method": {"name": "r²SCAN, with Bader's analysis of the density", "program": "our DFT code", "known_error": "In our tests on over 100 crystals, our DFT code's and VASP's mean charges of an element differed by 0.01 e in the median, and by about 0.3 e at most, in perchlorates, where our DFT code's match a calculation with all the electrons."}, "notes": ["Sites are numbered by element in the order of the structure's list, and are given only where an element's atoms differ by 0.05 e or more.", "A Bader charge is not an oxidation state: in a salt it's usually smaller, and in an alloy it also counts how the atoms share the space.", "Our own script averages the atoms' charges, and gives any maximum of the density on a bond between two like atoms of a non-metal or metalloid to those atoms.", "Electrons between the atoms, as in an electride, count as an atom's unless the density has a maximum there."], "values": {"mean_charges_e": {"Sc": 1.44, "As": -2.04, "P": -2.19}, "charges_of_unlike_sites_e": {"Sc1": 1.25, "Sc2": 1.49, "Sc3": 1.5, "Sc4": 1.44, "Sc5": 1.5, "Sc6": 1.43, "P1": -2.15, "P2": -2.13, "P3": -2.3}, "mean_basin_volumes_Å3": {"Sc": 13.0, "As": 32.8, "P": 30.1}}, "structure": {"cell": {"a": 10.475, "b": 3.829, "c": 10.683, "beta": 110.26}, "sites": [["Sc", "2e", 0.0525, 0.25, 0.4232], ["Sc", "2e", 0.1219, 0.25, 0.9813], ["Sc", "2e", 0.4019, 0.25, 0.5566], ["Sc", "2e", 0.5753, 0.25, 0.8996], ["Sc", "2e", 0.766, 0.25, 0.2303], ["Sc", "2e", 0.7876, 0.25, 0.7251], ["As", "2e", 0.4117, 0.25, 0.2946], ["P", "2e", 0.0173, 0.25, 0.175], ["P", "2e", 0.3414, 0.25, 0.9234], ["P", "2e", 0.7864, 0.25, 0.4795]], "relaxed_in": "r²SCAN", "starting_structure": "a calculated one from the Alexandria database"}, "ground_state": {"method": "r²SCAN", "program": "our DFT code", "energy_above_hull_meV_per_atom": 84, "magnetic_order": "none"}, "run_times": {"this_property": ["Our DFT code, r²SCAN single point with Bader charges (20 atoms, 216 k-points): 65 s on 16 vCPUs (Intel Xeon)."]}}